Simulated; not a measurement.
{"formula": "C7H6AgN5", "space_group": "P2_1/c", "property": "relaxed structure and formation energy", "method": {"name": "r²SCAN+rVV10", "program": "dft", "known_error": "On molecular and organic crystals with hydrogen in our tests, none with a Hubbard U, it put 14 formation energies 0.1 eV per atom below their measured enthalpies, and made volumes 5% too small, on average. Its competing phases and elements may have used any of our builds. Put on one zero, their energies agreed within 0.13 meV per atom in nine of ten, but about one magnetic run in fifty ended in another state."}, "notes": ["The hull is built from a list of measured and predicted phases of these elements, in the same method. Most of those were relaxed by a learned potential and then loosely by DFT, which in a few left the potential's cell as it was.", "In our tests the cohesive energies of 22 transition metals missed by 0.4 eV per atom on average, and a compound carries its elements' errors in proportion.", "The formation energy leaves out zero-point energy, which matters with so much hydrogen, and in our tests those of compounds rich in N–H bonds lay 0.06 to 0.19 eV per atom below their measured enthalpies.", "An organic compound can lie far above the hull and still keep, since its bonds change only over high barriers.", "The groups are judged by their atoms' distances, and leave out bonds to metals.", "A label such as C1 counts that element's sites, in the structure's order.", "The formation energy is relative to fcc Ag, graphite, N₂ molecules and H₂ molecules.", "Our list of phases has no other structure of this formula, so none was compared.", "The gap in r²SCAN+rVV10 is typically 20 to 30% too narrow, by our tests."], "values": {"formation_energy_eV_per_atom": 0.071, "energy_above_hull_meV_per_atom": 246, "cohesive_energy_eV_per_atom": 4.94, "band_gap_eV": 3.07, "gap_is_direct": false, "least_direct_gap_eV": 3.1, "density_g_per_cm3": 2.39, "volume_Å3_per_atom": 9.8, "magnetic_order": "none", "covalent_groups_of_non_metals_per_formula_unit": {"C7H6N5": 1}, "dimensions_of_bonding": 2, "is_polar": false, "nearest_neighbours_Å": {"N–H": 1.02, "C–H": 1.08, "N–N": 1.29, "C–N": 1.34, "C–C": 1.38, "Ag–N": 2.12}, "neighbours": {"Ag": "3 N (2 at 2.12 and 1 at 2.61 Å, the nearest two 154° apart) [AgN₃, flat, with angles of 97, 108 and 154°; 2 more N at 3.01 to 3.02 Å]", "C1": "2 N at 1.34 Å and 1 C at 1.45 Å", "C2": "3 C (2 at 1.40 and 1 at 1.45 Å)", "C3, C4, C6 and C7": "1 H at 1.08 to 1.09 Å and 2 C at 1.38 to 1.40 Å (C–C–C 120 to 121°)", "C5": "1 N at 1.39 Å and 2 C at 1.40 Å", "N1 and N2": "1 C at 1.34 Å, 1 N at 1.34 to 1.35 Å (C–N–N 107°) and 1 Ag at 2.12 Å", "N3 and N4": "2 N at 1.29 to 1.35 Å (109° apart)", "N5": "2 H at 1.02 Å (113° apart), 1 C at 1.39 Å and 1 Ag at 2.61 Å (C–N–Ag 131°)", "H1 and H2": "1 N at 1.02 Å, facing 1 N at 2.04 to 2.06 Å (N–H···N 163 to 167°)", "H3, H4, H5 and H6": "1 C at 1.08 to 1.09 Å"}, "shortest_distances_of_other_pairs_Å": {"Ag–Ag": 3.63}, "lowest_mixture_of_other_formulas": [{"formula": "C3H6N6", "space_group": "P2_1/c", "share_of_atoms": 0.592, "formation_energy_eV_per_atom": -0.23}, {"formula": "C", "share_of_atoms": 0.25}, {"formula": "NH3", "space_group": "P2_13", "share_of_atoms": 0.105, "formation_energy_eV_per_atom": -0.365, "structure_is_from": "the Materials Project"}, {"formula": "Ag", "share_of_atoms": 0.053}], "energy_above_that_mixture_meV_per_atom": 246}, "structure": {"cell": {"a": 9.587, "b": 6.454, "c": 12.565, "beta": 106.68}, "sites": [["Ag", "4e", 0.0883, 0.1836, 0.285], ["C", "4e", 0.1314, 0.226, 0.5461], ["C", "4e", 0.2878, 0.1977, 0.5839], ["C", "4e", 0.3547, 0.1197, 0.6903], ["C", "4e", 0.3759, 0.248, 0.0167], ["C", "4e", 0.4081, 0.6567, 0.8378], ["C", "4e", 0.4744, 0.7303, 0.9454], ["C", "4e", 0.4959, 0.6009, 0.7705], ["N", "4e", 0.0464, 0.2365, 0.1119], ["N", "4e", 0.0479, 0.2246, 0.4405], ["N", "4e", 0.09, 0.7143, 0.4551], ["N", "4e", 0.0892, 0.737, 0.5571], ["N", "4e", 0.2575, 0.6372, 0.7987], ["H", "4e", 0.2055, 0.7153, 0.8466], ["H", "4e", 0.2158, 0.6678, 0.7158], ["H", "4e", 0.2876, 0.0701, 0.7422], ["H", "4e", 0.3268, 0.1838, 0.9346], ["H", "4e", 0.4071, 0.7279, 0.4983], ["H", "4e", 0.4454, 0.5417, 0.6877]], "relaxed_in": "r²SCAN+rVV10", "before_relaxation": {"source": "a measured one from the Crystallography Open Database", "space_group": "P2_1/c", "cell": {"a": 9.654, "b": 6.852, "c": 12.546, "beta": 106.16}, "sites": [["Ag", "4e", 0.106, 0.1573, 0.2863], ["C", "4e", 0.1394, 0.2252, 0.5458], ["C", "4e", 0.2959, 0.1974, 0.5838], ["C", "4e", 0.3606, 0.1188, 0.6879], ["C", "4e", 0.3847, 0.2475, 0.0179], ["C", "4e", 0.403, 0.6617, 0.8375], ["C", "4e", 0.4676, 0.7332, 0.9442], ["C", "4e", 0.4913, 0.6029, 0.7728], ["N", "4e", 0.0564, 0.2303, 0.1124], ["N", "4e", 0.0581, 0.2173, 0.4404], ["N", "4e", 0.0794, 0.7126, 0.4549], ["N", "4e", 0.0789, 0.7419, 0.5572], ["N", "4e", 0.2511, 0.6451, 0.7979], ["H", "4e", 0.2158, 0.729, 0.839], ["H", "4e", 0.2274, 0.6944, 0.7287], ["H", "4e", 0.3032, 0.0762, 0.7318], ["H", "4e", 0.3434, 0.1971, 0.9474], ["H", "4e", 0.4106, 0.732, 0.4899], ["H", "4e", 0.4502, 0.5523, 0.7023]]}}, "measured": ["Measured at an unlisted temperature: a = 9.654 Å, b = 6.852 Å, c = 12.546 Å and β = 106.16° (Sun et al., CrystEngComm, 2013; COD 7210653). The relaxed volume is 6.6% smaller. In the measured cell, the relaxed fractional coordinates put every atom within 0.25 Å of its measured place."], "notes_on_the_results": {"notes": ["DFT reaches this structure both by itself and after a learned potential has taken the relaxation's first steps. No distortion of lower symmetry was looked for, except any that an order of spins or orbitals brings, so the crystal may be unstable against one.", "Its volume ends 7% smaller than in the measured structure from which it began. The calculation leaves out thermal and zero-point expansion.", "The strongest bonds, judged by their lengths, form layers, and the shortest contact between those is N–H at 2.04 Å. Between atoms other than H it is N–N at 3.03 Å.", "No moments survive from a start with parallel spins.", "The band gap is indirect, from a point near k = (0.2, 0.17, 0.03) to Γ. At their nearest, the two edges' k-points lie 0.22 Å⁻¹ apart. The least direct gap lies at a point near k = (0.05, 0.04, 0.01). Here k is in the reciprocal axes of the conventional cell."]}, "run_times": {"relaxation_and_ground_state": ["The learned potential PET-MAD, first guess at the structure, which DFT may not use (76 atoms): 40 s on 4 vCPUs (AMD EPYC).", "r²SCAN+rVV10 single point, 2 runs (76 atoms, 12 k-points, spin-polarised): 15 to 16 s each on 16 vCPUs (AMD EPYC).", "r²SCAN+rVV10 relaxation, 4 runs (76 atoms): from 18 s (12 k-points, 6 steps) to 34 s (12 k-points, 13 steps) on 16 vCPUs (AMD EPYC), summing to 96 s.", "r²SCAN+rVV10 single point with band energies, 3 runs (76 atoms, 12 k-points): from 10 s (bands at 10 k-points) to 22 s (bands at 45 k-points) on 16 vCPUs (AMD EPYC), summing to 44 s.", "Together these used 48 vCPU-minutes."]}}